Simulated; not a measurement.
{"formula": "WSe2", "space_group": "P6_3/mmc", "property": "infrared spectrum", "method": {"name": "r²SCAN+rVV10, from the harmonic vibrations at Γ and the Born charges, with the response to a field in r²SCAN", "program": "dft", "known_error": "In our tests of r²SCAN on 200 measured infrared and Raman lines of 41 crystals, half of the frequencies were within 1.6% and nine in ten within 7%, soft ones worst, but no intensity was compared with a measurement."}, "notes": ["The lines are at their harmonic, transverse frequencies. Stability away from Γ wasn't calculated. Intensities are areas, averaged over directions and for a mole of the formula as it's written. A relative one has the largest as 100, and is null where symmetry forbids the line. Brackets give the direction of the field that is absorbed. Only the main shares of the kinetic energy are given. A line with no motion named may still stretch bonds.", "The values leave out spin–orbit coupling.", "The remaining notes are on the crystal's structure and ground state.", "The gap in r²SCAN+rVV10 is typically 20 to 30% too narrow, by our tests."], "structure": {"cell": {"a": 3.3, "c": 13.15}, "sites": [["W", "2c", "1/3", "2/3", 0.25], ["Se", "4f", "1/3", "2/3", 0.6233]], "relaxed_in": "r²SCAN+rVV10", "starting_structure": "a measured one from the Crystallography Open Database"}, "values": {"infrared_active_lines": 2, "strongest_line_cm-1": 248, "its_intensity_km_per_mol": 26.6, "total_intensity_km_per_mol": 30.6, "highest_polar_longitudinal_frequency_cm-1": 309, "lines": [{"frequency_cm-1": 22, "symmetry": "E2g", "relative_intensity": null, "raman_active": true, "kinetic_energy": "W 54%, Se 46%"}, {"frequency_cm-1": 37, "symmetry": "B1g", "relative_intensity": null, "raman_active": false, "kinetic_energy": "W 55%, Se 45%"}, {"frequency_cm-1": 174, "symmetry": "E2u", "relative_intensity": null, "raman_active": false, "kinetic_energy": "Se 100%"}, {"frequency_cm-1": 176, "symmetry": "E1g", "relative_intensity": null, "raman_active": true, "kinetic_energy": "Se 100%"}, {"frequency_cm-1": 248, "symmetry": "E2g", "relative_intensity": null, "raman_active": true, "kinetic_energy": "Se 54%, W 46%", "motion": "stretches W–Se"}, {"frequency_cm-1": 248, "symmetry": "E1u (⊥ c)", "relative_intensity": 100, "raman_active": false, "kinetic_energy": "Se 54%, W 46%", "motion": "stretches W–Se"}, {"frequency_cm-1": 251, "symmetry": "B2u", "relative_intensity": null, "raman_active": false, "kinetic_energy": "Se 100%"}, {"frequency_cm-1": 255, "symmetry": "A1g", "relative_intensity": null, "raman_active": true, "kinetic_energy": "Se 100%"}, {"frequency_cm-1": 308, "symmetry": "A2u (∥ c)", "relative_intensity": 15, "raman_active": false, "kinetic_energy": "Se 54%, W 46%", "motion": "stretches W–Se"}, {"frequency_cm-1": 310, "symmetry": "B1g", "relative_intensity": null, "raman_active": false, "kinetic_energy": "Se 55%, W 45%", "motion": "stretches W–Se"}]}, "measured": ["The measured highest Raman-active phonon that isn't an LO mode is about 310 cm⁻¹, by Raman scattering, on a bulk crystal (Luo et al., Physical Review B, 2013).", "A measured frequency includes anharmonicity, which a harmonic one leaves out, and a mode that the measurement doesn't see can lie higher."], "ground_state": {"method": "r²SCAN+rVV10", "program": "dft", "energy_above_hull_meV_per_atom": 0, "magnetic_order": "none"}, "notes_on_the_results": {"notes": ["By symmetry, the optical modes are A1g + E1g + 2E2g, seen in Raman spectra alone; A2u + E1u, seen in infrared spectra alone; and 2B1g + B2u + E2u, seen in neither.", "The measured lines, matched by symmetry and order, are from Blaga et al. (PMC11325308; at 300 K).", "The Born charges, as means over directions and each element's atoms, are −0.92 for W and 0.46 for Se."]}, "run_times": {"this_property": ["r²SCAN+rVV10 finite-difference Γ-point phonons with their ground state (6 atoms, 128 k-points): 44 s on 16 vCPUs (AMD EPYC).", "r²SCAN DFPT permittivity and Born charges with their ground state (6 atoms, 128 k-points, 128-point k-mesh for the field's response in a reduced basis): 79 s on 4 vCPUs (AMD EPYC).", "Together these used 17 vCPU-minutes."]}}